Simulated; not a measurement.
{"formula": "RbSn2Cl5", "space_group": "I4/mcm", "property": "pair of antisites", "of": {"defect": "Rb and Sn on each other's sites", "charge": 0}, "method": {"name": "r²SCAN+rVV10 supercell, relaxed in a fixed cell", "program": "dft", "known_error": "It wasn't checked against measurement; in our tests larger cells changed it by up to 0.52 eV, and may change it by more where the two atoms aren't neighbours or leave their sites."}, "notes": ["Two nearby atoms of unlike elements, from among Rb and Sn, were exchanged in a supercell of 64 atoms that repeats every 11.3 Å, and all atoms were relaxed in the fixed cell.", "Only the neutral defect was calculated, though in a crystal with a gap a charged one may cost less.", "The values leave out spin–orbit coupling.", "The remaining notes are on the crystal's structure and ground state.", "The gap of a halide in r²SCAN+rVV10 is typically 25 to 35% too narrow, by our tests."], "caution": "Some of these results are doubtful; see the notes after them.", "structure": {"cell": {"a": 7.99, "c": 14.056}, "sites": [["Rb", "4a", 0, 0, 0.25], ["Sn", "8h", 0.1751, 0.6751, 0], ["Cl", "4c", 0, 0, 0], ["Cl", "16l", 0.1669, 0.6669, 0.3665]], "relaxed_in": "r²SCAN+rVV10", "starting_structure": "a calculated one from the Materials Cloud three-dimensional crystals database, as copied in the data set Massive Atomic Diversity"}, "values": {"energy_to_exchange_two_nearby_atoms_eV": 0.41}, "ground_state": {"method": "r²SCAN+rVV10", "program": "dft", "energy_above_hull_meV_per_atom": 0, "magnetic_order": "none"}, "notes_on_the_results": {"notes": ["The pair is Rb–Sn (4.59 Å), whose exchange takes 0.41 eV.", "The mean distance to the atoms that were nearest to each site goes from 3.42 to 3.41 Å with Sn on Rb's site (10 Cl, which end at 2.57 to 4.29 Å) and from 2.59 to 3.22 Å with Rb on Sn's site (2 Cl). Those atoms are each site's nearest before the swap, and needn't be so afterwards. The distances that shorten by 0.4 Å or more, to under 3.6 Å, are 3 Cl–Sn from 3.37 to 2.58 Å, 1 Cl–Sn from 3.40 to 2.67 Å and 1 Cl–Cl from 4.22 to 3.60 Å. One Sn atom moves by 0.8 Å.", "The crystal's gap in r²SCAN+rVV10 is 3.20 eV, and the swap leaves no level deep in it, and no free electrons or holes.", "One Cl lies 8.7 Å away, about as far as the supercell reaches, yet its bond to one Sn, which is 6.6 Å from the defect, goes from 2.99 to 3.15 Å. So the distortion may be that of the defect and its copies together, and a lone one's may differ. A learned potential (PET-OMat) gave DFT its first guess, and found no other low minimum by pushing the atoms around this pair, leaving aside any in which it goes back."]}, "run_times": {"this_property": ["The learned potential PET-OMat, relaxations of a supercell with an antisite pair (64 atoms, 1 defect position): 74 s on 16 vCPUs (AMD EPYC).", "r²SCAN+rVV10 relaxation in a fixed cell, 2 runs (64 atoms, 4 k-points): 36 s (6 steps) and 45 s (8 steps) on 16 vCPUs (AMD EPYC).", "r²SCAN+rVV10 single point, 4 runs (64 atoms): from 20 s (8 k-points) to 30 s (4 k-points, spin-polarised) on 16 vCPUs (AMD EPYC), summing to 97 s.", "r²SCAN+rVV10 single point (16 atoms, 32 k-points): 10 s on 4 vCPUs (AMD EPYC).", "Together these used 68 vCPU-minutes.", "Its runs, timed or not, include those on the perfect crystal."]}}